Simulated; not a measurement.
{"formula": "CaYAuSe3", "space_group": "P2_1/m", "property": "optical response and colour of a metal", "method": {"name": "r²SCAN", "program": "dft", "known_error": "In our tests on 21 metals, its reflectance near 633 nm missed the measured one by 4 percentage points in the median, but by 19 to 28 in copper, TiN and AuAl₂, and in an earlier test by 38 in VN."}, "notes": ["The spectrum is that of independent particles, without local fields or spin–orbit coupling. The free electrons' damping isn't calculated, but taken as 0.1 eV. The transitions between bands are smeared by 0.1 eV, and their lifetimes, which would smooth peaks and dips, are left out.", "A reflectance is a flat surface's at normal incidence, and the colour is that of its mirror reflection in daylight. They and ε are means over polarisations. The film is free-standing and has that mean ε, and the sunlight is AM1.5G. The sphere is far smaller than the wavelength, and a value for a range is a mean over photon energy."], "caution": "The crystal's structure or ground state is in some doubt; see the notes after the results.", "values": {"unscreened_plasma_energy_of_free_electrons_eV": null, "polarisation_of_plasmon_and_onset": "none, as they are those of the mean ε", "lowest_plasmon_eV": null, "interband_onset_eV": null, "reflectance_percent": {"450 nm": 31, "550 nm": 28, "633 nm": 26, "650 nm": 26}, "permittivity_at_633_nm": {"ε1": 9.1, "ε2": 2.3}, "interband_ε2": {"0.5 eV": 1.2, "0.75 eV": 0.66, "1 eV": 0.65, "1.25 eV": 2.3, "1.5 eV": 2.5, "2 eV": 2.2, "3 eV": 7.1, "5 eV": 7.3}, "colour_CIELAB": {"L*": 60, "a*": 0, "b*": -5, "C*": 5}, "sunlight_absorbed_by_an_opaque_piece_percent": 72, "daylight_through_a_10_nm_film_percent": 66, "width_of_hyperbolic_range_eV": 0.0, "absorption_of_a_small_sphere_in_water_um2_per_um3": {"400 to 700 nm": 4.4, "700 to 1350 nm": 1.5}, "mean_interband_ε2_from_800_to_2500_nm": 1.4}, "structure": {"cell": {"a": 7.843, "b": 4.037, "c": 9.672, "beta": 104.92}, "sites": [["Ca", "2e", 0.2387, 0.25, 0.2826], ["Y", "2e", 0.6873, 0.25, 0.1706], ["Au", "2e", 0.1204, 0.25, 0.5777], ["Se", "2e", 0.0547, 0.25, 0.8313], ["Se", "2e", 0.5824, 0.25, 0.8619], ["Se", "2e", 0.6848, 0.25, 0.471]], "relaxed_in": "r²SCAN", "starting_structure": "a calculated one from the Open Quantum Materials Database"}, "ground_state": {"method": "r²SCAN", "program": "dft", "energy_above_hull_meV_per_atom": 67, "magnetic_order": "none"}, "notes_on_the_results": {"notes": ["In this method it is a semimetal, whose few free carriers depend on how the Fermi level is smeared. Their plasma energy comes out about 0.2 eV (0.3 along b, 0.1 at 17° from a and 0.1 at 32° from c), which is too rough to count as a value, and the plasmon gets none either.", "Up to 8 eV, the mean ε₂ of the transitions between bands has local peaks of 9.7 at 3.8 eV and 8.7 at 6.0 eV. It is already over 1 at 0.3 eV, the lowest energy that is looked at, so no onset is given. But it falls under 1 higher up. Counting only energies below 5 eV, it stays there longest from 0.56 eV, and that stretch ends at 1.12 eV.", "At 633 nm, depending on the polarisation, the reflectance runs from 25 to 27%, a contrast of 2 points.", "The absorption of a small sphere of it in water has no strong, clear peak between 0.5 and 5 eV, but rises to 34 μm² per μm³ by 5 eV. The sphere's plasmon needs ε₁ near −3.5 and a small ε₂.", "From 6.42 eV to 6.81 eV, ε₁ is negative for one polarisation and positive for another. But to count as hyperbolic it has to be larger in size than ε₂ in both, and no such range is 0.05 eV wide. Within that stretch it comes nearest at 6.70 eV, where ε is −0.53 + 7.8i along b and 0.48 + 6.7i at 28° from c.", "The remaining notes are on the crystal's structure and ground state.", "The ground state's bands, in r²SCAN, touch or overlap only slightly, and that functional can close a real gap."]}, "run_times": {"this_property": ["r²SCAN single point with independent-particle optics (12 atoms, 210 k-points, 105-point k-mesh for the optics, 191 bands, k·p interpolation between the k-points): 54 s on 16 vCPUs (AMD EPYC)."]}}